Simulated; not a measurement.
{"formula": "CdZnGe2P4", "space_group": "I-4", "property": "relaxed structure and formation energy", "method": {"name": "r²SCAN", "program": "our DFT code", "known_error": "On compounds other than oxides and halides in our tests, it missed measured formation enthalpies by 0.06 eV per atom and volumes by 1.6% on average. Its competing phases and elements may have used one too. Put on one zero, their energies agreed within 0.13 meV per atom in nine of ten, but about one magnetic run in fifty ended in another state."}, "notes": ["A learned potential took the relaxation's first steps, and DFT finished it. No distortion of lower symmetry was looked for, except any that an order of spins or orbitals brings, so the crystal may be unstable against one.", "The hull is built from a list of measured and predicted phases of these elements, in the same method. Most of those were relaxed by a learned potential and then loosely by DFT, which in a few left the potential's cell as it was.", "A label such as Ge1 counts that element's sites, in the structure's order.", "The formation energy is relative to hcp Cd, hcp Zn, diamond Ge and black P (measured enthalpies usually start from red P or else from white P, which lies higher).", "Our list of phases has no other structure of this formula, so none was compared.", "The gap in r²SCAN is typically 20 to 30% too narrow, by our tests."], "structure": {"cell": {"a": 5.594, "c": 10.817}, "sites": [["Cd", "2a", 0, 0, 0], ["Zn", "2c", 0, 0.5, 0.25], ["Ge", "2b", 0, 0, 0.5], ["Ge", "2d", 0, 0.5, 0.75], ["P", "8g", 0.2311, 0.2379, 0.6302]], "relaxed_in": "r²SCAN", "before_relaxation": {"source": "a calculated one from the Open Quantum Materials Database", "space_group": "I-4", "cell": {"a": 5.653, "c": 10.86}, "sites": [["Cd", "2a", 0, 0, 0], ["Zn", "2c", 0, 0.5, 0.25], ["Ge", "2b", 0, 0, 0.5], ["Ge", "2d", 0, 0.5, 0.75], ["P", "8g", 0.2314, 0.2384, 0.6302]]}}, "values": {"formation_energy_eV_per_atom": -0.218, "energy_above_hull_meV_per_atom": 12, "cohesive_energy_eV_per_atom": 3.2, "band_gap_eV": 1.36, "gap_is_direct": false, "least_direct_gap_eV": 1.42, "density_g_per_cm3": 4.38, "volume_Å3_per_atom": 21.16, "magnetic_order": "none", "dimensions_of_bonding": 3, "is_polar": false, "nearest_neighbours_Å": {"Ge–P": 2.33, "Zn–P": 2.39, "Cd–P": 2.53}, "neighbours": {"Cd": "4 P at 2.53 Å [CdP₄ tetrahedron]", "Zn": "4 P at 2.39 Å [ZnP₄ tetrahedron, angles 107 to 114°]", "Ge1": "4 P at 2.33 Å [GeP₄ tetrahedron]", "Ge2": "4 P at 2.35 Å [GeP₄ tetrahedron]", "P": "2 Ge at 2.33 and 2.35 Å, 1 Zn at 2.39 Å and 1 Cd at 2.53 Å"}, "shortest_distances_of_other_pairs_Å": {"Cd–Zn": 3.89, "Cd–Ge": 3.89, "Zn–Ge": 3.89, "Ge–Ge": 3.89}, "lowest_mixture_of_other_formulas": [{"formula": "CdGeP2", "space_group": "I-42d", "share_of_atoms": 0.5, "formation_energy_eV_per_atom": -0.171, "structure_is_from": "the Materials Project"}, {"formula": "ZnGeP2", "space_group": "I-42d", "share_of_atoms": 0.5, "formation_energy_eV_per_atom": -0.29, "structure_is_from": "the Materials Project"}], "energy_above_that_mixture_meV_per_atom": 12}, "repeats": [{"of": "relaxation and ground state", "report": ["VASP relaxed CdZnGe₂P₄ again in r²SCAN, from our DFT code's structure but with its own starting spins, with VASP's own PAW files and energies of the elements. Our DFT code's values are in brackets.", "It has space group I-4, with a = 5.594 Å (5.594 Å), c = 10.818 Å (10.817 Å), and no atom shifted by more than 0.003 Å within the cell.", "Formation energy: −0.215 eV per atom (−0.218).", "Volume: 21.16 Å³ per atom (21.16).", "Gap: 1.35 eV (1.36)."], "run_times": {"this_calculation": ["The learned potential PET-OMat, finite-difference Hessian to precondition DFT's relaxation (8 atoms): 8 s on 4 vCPUs (AMD EPYC)."]}}], "notes_on_the_results": {"notes": ["No moments survive from a start with parallel spins.", "The band gap is indirect, from Γ to the zone-boundary point k = (0.5, 0.5, 0). The least direct gap lies at Γ. Here k is in the reciprocal axes of the conventional cell."]}, "run_times": {"relaxation_and_ground_state": ["The learned potential PET-MAD, first guess at the structure, which DFT may not use (8 atoms): 12 s on 4 vCPUs (AMD EPYC).", "Our DFT code, r²SCAN single point, 2 runs (8 atoms): 7 s (4×4×4 k-mesh, spin-polarised) and 11 s (245 k-points) on 4 vCPUs (AMD EPYC).", "Our DFT code, r²SCAN relaxation (8 atoms, 4×4×4 k-mesh, 5 steps): 9 s on 4 vCPUs (AMD EPYC).", "Our DFT code, r²SCAN single point with band energies, 2 runs (8 atoms, 4×4×4 k-mesh): 7 s (bands at 8 k-points) and 17 s (bands at 80 k-points) on 4 vCPUs (AMD EPYC).", "Together these used 4.2 vCPU-minutes."]}}